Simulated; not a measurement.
{"formula": "GdScSi", "space_group": "I4/mmm", "property": "magnetic ground state among collinear orders", "method": {"name": "r²SCAN", "program": "dft", "known_error": "On compounds whose moments are Gd's in our tests, it told rightly whether a magnet has a net moment or is an antiferromagnet in 74 of 88, and gave a net moment to 14 of the 68 antiferromagnets. Its competing phases and elements may have used one too. Put on one zero, their energies agreed within 0.13 meV per atom in nine of ten, but about one magnetic run in fifty ended in another state."}, "notes": ["The moments are spins alone, and a site's is that within a sphere whose radius is about 0.4 of its atom's shortest bond.", "The polarisation is averaged over about 0.1 eV.", "r²SCAN can choose the wrong magnetic order in a metal."], "caution": "Some of these results are doubtful; see the notes after them.", "structure": {"cell": {"a": 4.225, "c": 15.597}, "sites": [["Gd", "4e", 0, 0, 0.1784], ["Sc", "4c", 0, 0.5, 0], ["Si", "4e", 0, 0, 0.3759]], "relaxed_in": "r²SCAN", "starting_structure": "a calculated one from the Materials Project"}, "values": {"magnetic_order": "ferromagnetic", "kind_of_order_is_decided_in_this_method": true, "net_moment_μB_per_formula_unit": 8.06, "magnetisation_T": 1.35, "site_moments_μB": {"Gd": 7.32, "Sc": 0.19, "Si": -0.11}, "spin_polarisation_at_fermi_level_percent": 59, "list_of_orders": [{"order": "parallel spins", "energy_meV_per_magnetic_atom": 0}, {"order": "spins opposed in none of the Gd–Gd pairs at 3.73 Å, none at 4.23 Å and all at 5.56 Å", "energy_meV_per_magnetic_atom": 63}, {"order": "spins opposed in 1/4 of the Gd–Gd pairs at 3.73 Å, 1/4 at 4.23 Å and half at 5.56 Å", "energy_meV_per_magnetic_atom": 80}, {"order": "spins opposed in half of the Gd–Gd pairs at 3.73 Å, half at 4.23 Å and none at 5.56 Å", "energy_meV_per_magnetic_atom": 138}, {"order": "spins opposed in all of the Gd–Gd pairs at 3.73 Å, none at 4.23 Å and all at 5.56 Å", "energy_meV_per_magnetic_atom": 153}]}, "measured": ["The measured magnetic order is ferromagnetic, from magnetisation measurements (Couillaud et al., Intermetallics, 2011).", "A real order can be non-collinear, or repeat over a longer distance than any of the few arrangements that are calculated."], "ground_state": {"method": "r²SCAN", "program": "dft", "energy_above_hull_meV_per_atom": 0}, "notes_on_the_results": {"notes": ["By their coarse meshes of k-points, the list's energies can be several meV off.", "This is the lowest state found from nine collinear starts. The list's distances and energies, per Gd, are from rougher runs with fewer k-points, on the structure relaxed from parallel spins. With the two compared states relaxed and with the full k-points, the best other state lies 51 meV per Gd higher. The list leaves out further states, from +150 up."]}}